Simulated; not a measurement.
{"formula": "LaCuMg2Se4", "space_group": "Cmcm", "property": "elastic stiffness", "method": {"name": "r²SCAN, from the stresses under strains of about 1% with the atoms relaxed, at 0 K", "program": "dft", "known_error": "In our tests of r²SCAN on semiconductors and insulators without moments, the bulk modulus was typically 6% from the measured one (167 crystals), and the shear modulus 4%, mostly too high (57)."}, "notes": ["The constants are the independent ones, in Voigt's notation, with x along a and y in the plane of a and b.", "The first three moduli are a polycrystal's, as Hill's means of Reuss's and Voigt's bounds, and they give the sound speeds and the Debye temperature. The hydrostatic bulk modulus is a single crystal's, in the limit of zero pressure. The minimum conductivity is Cahill's estimate of what vibrations alone would carry in the same solid fully disordered, at high temperature, and isn't the crystal's.", "An elastically stable crystal can still have unstable vibrations.", "The remaining notes are on the crystal's structure and ground state.", "r²SCAN puts Cu's and Ag's filled d levels too high, so such a compound's gap is typically 0.6 to 1.1 eV too narrow, and can close."], "values": {"bulk_modulus_GPa": 67.0, "shear_modulus_GPa": 28.6, "young_modulus_GPa": 75.2, "poisson_ratio": 0.31, "elastically_stable": true, "elastic_constants_GPa": {"C11": 135, "C12": 40.1, "C13": 44.9, "C22": 108, "C23": 49.7, "C33": 94.6, "C44": 19.0, "C55": 33.6, "C66": 28.3}, "density_g_per_cm3": 5.32, "hydrostatic_bulk_modulus_GPa": 66.6, "bulk_modulus_bounds_GPa": [66.6, 67.4], "shear_modulus_bounds_GPa": [27.6, 29.7], "universal_anisotropy_index": 0.39, "bulk_over_shear_modulus": 2.34, "young_moduli_along_x_y_z_GPa": [110, 79.5, 65.9], "linear_compressibilities_along_x_y_z_per_TPa": [3.91, 5.01, 6.08], "longitudinal_sound_speed_km_per_s": 4.45, "transverse_sound_speed_km_per_s": 2.32, "mean_sound_speed_km_per_s": 2.6, "debye_temperature_K": 275, "minimum_lattice_thermal_conductivity_W_per_m_K": 0.64}, "structure": {"cell": {"a": 4.01, "b": 13.065, "c": 13.51}, "sites": [["La", "4c", 0, 0.1211, 0.25], ["Cu", "4c", 0, 0.8487, 0.25], ["Mg", "8f", 0, 0.3742, 0.0583], ["Se", "4a", 0, 0, 0], ["Se", "4c", 0, 0.4494, 0.25], ["Se", "8f", 0, 0.2722, 0.6137]], "relaxed_in": "r²SCAN", "starting_structure": "a calculated one from the Alexandria database"}, "ground_state": {"method": "r²SCAN", "program": "dft", "energy_above_hull_meV_per_atom": 48, "magnetic_order": "none"}, "run_times": {"this_property": ["r²SCAN relaxation in a fixed cell for the elastic constants, 7 runs (16 atoms, 80 k-points): from 13 s (2 steps) to 55 s (4 steps) on 16 vCPUs, summing to 3.0 min."]}}